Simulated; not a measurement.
{"title": "the dangling bond of (*Si)₂(*SiH)Si• taking Cl from CH₃Cl, on Si(100)-(2×1), with one H on each dimer atom", "sort": "a dangling bond's halogenation", "process": "chemical etching, by neutral molecules or atoms in a vacuum, with no ions, light or solvent", "equation": "(*Si)₂(*SiH)Si• + CH₃Cl(g) → (*Si)₂(*SiH)SiCl + CH₃(g)", "notation": "A star marks an atom that is bound to the rest of the solid, a dot a dangling bond, and (g) one molecule or atom in the gas.", "surface": "Si(100)-(2×1), with one H on each dimer atom. On the reacting Si atom, H was taken off, which leaves a dangling bond.", "molecules": ["CH₃Cl, chloromethane"], "series": [{"series": "A dangling bond takes a halogen from a molecule (the surface: Si(100)-(2×1), with one H on each dimer atom; the site: 1; the atom's end groups: none; the atom's bonds to the solid: 3)", "what_changes": "the etchant", "here": "CH₃Cl"}, {"series": "A dangling bond takes a halogen from a molecule (the etchant: CH₃Cl; the atom's end groups: none; the atom's bonds to the solid: 3)", "what_changes": "the surface and its site", "here": "Si(100)-(2×1), with one H on each dimer atom; site 1; (*Si)₂(*SiH)Si"}], "method": {"slab": "The slab was cut from the bulk crystal, with 7 atomic layers and an H-capped back. The lowest 2 layers and their H are held. For this record DFT relaxed all but the 32 held atoms of the slab's 79 (Si₅₆H₂₃), in a periodic cell of 10.87 by 10.87 Å at 90° (1.18 nm²) that is 27.5 Å high. The cell's sides and the held atoms' places were set beforehand, with our DFT code, another plane-wave PAW code.", "dft": "Plane-wave PAW DFT in VASP 6.6.1, with a cutoff of 500 eV, a 2×2 mesh of k-points shifted from Γ by 0.5 and 0.5 of a step, Gaussian smearing of 0.01 eV and a dipole correction. Each gas is one molecule in a box, at the same cutoff. The PAW datasets are VASP's C_GW_new, Cl_h, H_GW and Si, whose projectors are applied in real space on slabs. Structures were converged on r²SCAN+rVV10's own forces, to 0.03 eV/Å unless a doubt says otherwise, by our optimiser, in which a learned potential only chooses the next point. Each energy is then a single point from a fresh start, with its total moment held at a whole number. Where a closed shell on a slab had orbitals that polarise easily, or a narrow gap, a start with opposed moments was tried too, and a triplet if that won, if the gap was narrow or, in r²SCAN+rVV10, if one atom had filled and empty levels close together. A molecule with a small gap was tried at other total moments. Other methods began from r²SCAN+rVV10's moments, and on a slab kept an open shell's total. The lowest state is given, and that search can miss a lower one. The values in HSE06-D3(BJ), rev-vdW-DF2 and RPBE are such single points on r²SCAN+rVV10's structures, and not those methods' own minima or saddles. RPBE has no dispersion term, so can put a state that dispersion binds, as it does a large adsorbed molecule, far too high. Short launches in RPBE start each run, seed its spins, and print the charges of r²SCAN+rVV10's orbitals, which they then hold still. Their energies and forces, of which VASP can warn, aren't used. HSE06's exact exchange is on VASP's coarser grid (PRECFOCK = Fast), which by an estimate puts about 1% of such cases off by 0.02 to 0.05 eV, or over 10% of a small value.", "search": "Paths were searched with the potential PET-MAD (PET-MAD-S 1.6, learned from r²SCAN without spin), with D3(BJ) added. From 1 choice of reacting atoms it relaxed 112 poses with the bonds half made, tried to climb from 16 of them to saddles, and drove the bonds from 10 other starts, and found 5 paths, repeats included. 2 of the lowest paths were then tried in DFT. The record gives one that runs downhill from the gas if there is one, and otherwise the lowest, preferring those without side reactions. Each saddle has a negative curvature in DFT, and was followed down on both sides. A lower path, or another reaction altogether, may exist. Any barrier between the gas and the path's start wasn't searched for in DFT. Beside those counts, a second search from 40 new starts, with another learned potential, offered DFT two further paths. The path that is given came from it. The lowest product was also sought by a second search, from new starts.", "clusters": "A value “on a cluster” is the slab's in HSE06-D3(BJ), plus the named method's less HSE06-D3(BJ)'s on CH12ClSi4, which is cut from each structure around the reacting atoms, with H on its 8 cut bonds. A gas is its own cluster. Those runs are PySCF's, all-electron and scalar-relativistic (X2C), with density fitting and no counterpoise correction. The functionals are in x2c-TZVPPall with added diffuse functions, and the VV10 and rVV10 terms are evaluated on densities that were converged without them. CCSD(T) is on restricted Hartree–Fock orbitals in x2c-TZVPPall, with a frozen core, and without the empty natural orbitals that MP2 and HSE06 hardly fill. MP2 adds those orbitals and the step to x2c-QZVPPall with diffuse functions, without extrapolating. Whatever the cluster leaves out, such as most of a molecule's binding by dispersion, stays the hybrid's. As a test of the cut, the change from r²SCAN+rVV10 to HSE06-D3(BJ) in the barrier differs by 0.06 eV between cluster and slab, or 20% of that value. In six steps of deposition, ωB97M-V's values on a cluster lay a mean 0.07 eV (6%) from its values on the whole slab in our DFT code, mostly binding more, and 0.19 eV (25%) for one adsorption.", "zero_point_terms": "They are harmonic, from the vibrations of 10 atoms at and around the reacting bonds, with all the others held. DFT's are from central differences of 0.03 Å, which soften the turning of an X–H, so that a free H₂'s or HF's reads up to about 200i cm⁻¹. "}, "known_errors": ["For five abstractions of H from silanes and germane by H or Br atoms in the gas, whose measured activation energies are 0.03 to 0.22 eV, r²SCAN+rVV10 and HSE06-D3(BJ) gave no barrier, and CCSD(T) on r²SCAN+rVV10's paths was 67% too low, so all missed our mark. These checks, and any counts of repeated searches, are from calculations in our DFT code, another code. The quickest 26 of 28 steps that were searched afresh in both codes had the same sort of outcome, though in one a search found only a part of the path. Their r²SCAN+rVV10 barriers and other energies differed by a mean 0.018 eV (under 2%), and by at most 0.05 eV but for two reaction energies (0.13 and 0.28 eV), whose searches probably found different products. The other 2 weren't compared.", "In a random 44 steps with a whole barrier, a harder search from another seed moved that by a mean 0.04 eV (3%), and lowered no highest saddle by over 0.05 eV, but in two it found only a barrier 0.3 or 0.5 eV (5 or 48%) higher. Of eight with a partial or stray path, it lowered one by 1.05 eV (75% of those barriers' mean). Of 11 with no barrier, it gave a saddle in one. ", "Energies are electronic ones, extrapolated to no smearing, with no zero-point, thermal or entropy terms and no spin–orbit coupling. They hold for this slab and coverage, and the slab's size wasn't varied for this case."], "doubts": ["Semilocal DFT spreads an unpaired electron too widely, which usually lowers a radical's barriers, and can remove them.", "This is the flat monohydride, whereas a wafer that was last cleaned in HF is rougher and richer in H."], "reacting_bonds": {"mechanism_searched": "The reacting Si atom takes Cl from the molecule, whose rest leaves as a radical. Its taking H instead wasn't searched, and may be easier.", "site_and_mechanism": "directly", "bonds_to_form": ["Si49–Cl84"], "bonds_to_break": ["Cl84–C80"]}, "outcome": "One saddle was found on the path.", "values": [{"quantity": "barrier", "definition": "The energy of the saddle less that of the path's start.", "eV": {"r²SCAN+rVV10": 0.29, "CCSD(T) on a cluster": 0.58, "HSE06-D3(BJ)": 0.47, "rev-vdW-DF2": 0.25, "RPBE": 0.19, "ωB97M-V on a cluster": 0.61}, "agreement": "The slab's 3 methods with dispersion span 0.22 eV, or 76% of r²SCAN+rVV10's value.", "zero_point_term_to_add_eV": {"r²SCAN+rVV10": -0.06}}, {"quantity": "saddle's energy from the gas", "definition": "The energy of the saddle less that of the reactants apart. It's negative where the saddle lies below the gas's level.", "eV": {"r²SCAN+rVV10": 0.05, "CCSD(T) on a cluster": 0.32, "HSE06-D3(BJ)": 0.19, "rev-vdW-DF2": 0.0, "RPBE": 0.35, "ωB97M-V on a cluster": 0.35}, "agreement": "The slab's 3 methods with dispersion span 0.19 eV. RPBE, without dispersion, has the same sign as r²SCAN+rVV10.", "zero_point_term_to_add_eV": {"r²SCAN+rVV10": -0.05}}, {"quantity": "reverse barrier", "definition": "The energy of the saddle less that of the path's end.", "eV": {"r²SCAN+rVV10": 0.72, "CCSD(T) on a cluster": 0.94, "HSE06-D3(BJ)": 0.73, "rev-vdW-DF2": 0.47, "RPBE": 0.62, "ωB97M-V on a cluster": 0.97}, "agreement": "The slab's 3 methods with dispersion span 0.26 eV, or 36% of r²SCAN+rVV10's value.", "zero_point_term_to_add_eV": {"r²SCAN+rVV10": 0.11}}, {"quantity": "largest rise", "definition": "Each method's own largest rise from one state to a later one, between the reactants and the products, among the states that it calculated. In r²SCAN+rVV10 it's from the path's start to the saddle.", "eV": {"r²SCAN+rVV10": 0.29, "CCSD(T) on a cluster": 0.58, "HSE06-D3(BJ)": 0.47, "rev-vdW-DF2": 0.25, "RPBE": 0.35, "ωB97M-V on a cluster": 0.61}, "agreement": "The slab's 3 methods with dispersion span 0.22 eV, or 76% of r²SCAN+rVV10's value.", "zero_point_term_to_add_eV": {"r²SCAN+rVV10": -0.06}}, {"quantity": "adsorption energy", "definition": "The energy of the path's start less that of the reactants apart. It's negative where the gas binds, before it reacts. Only places near the reacting sites were searched.", "eV": {"r²SCAN+rVV10": -0.24, "CCSD(T) on a cluster": -0.26, "HSE06-D3(BJ)": -0.28, "rev-vdW-DF2": -0.25, "RPBE": 0.16, "ωB97M-V on a cluster": -0.26}, "agreement": "The slab's 3 methods with dispersion agree on the sign, and span 0.04 eV, or 17% of r²SCAN+rVV10's value. RPBE, without dispersion, has the opposite sign to r²SCAN+rVV10.", "zero_point_term_to_add_eV": {"r²SCAN+rVV10": 0.01}}, {"quantity": "reaction energy", "definition": "The energy of the products apart less that of the reactants apart. It's negative where the step releases energy. The surface after was relaxed from this path's end, and may not be in its lowest form.", "eV": {"r²SCAN+rVV10": -0.62, "CCSD(T) on a cluster": -0.56, "HSE06-D3(BJ)": -0.48, "rev-vdW-DF2": -0.4, "RPBE": -0.29, "ωB97M-V on a cluster": -0.56}, "agreement": "The slab's 3 methods with dispersion agree on the sign, and span 0.22 eV, or 35% of r²SCAN+rVV10's value. RPBE, without dispersion, has the same sign as r²SCAN+rVV10.", "zero_point_term_to_add_eV": {"r²SCAN+rVV10": -0.17}}, {"quantity": "reaction energy before anything leaves", "definition": "The energy of the path's end less that of the reactants apart.", "eV": {"r²SCAN+rVV10": -0.67, "CCSD(T) on a cluster": -0.62, "HSE06-D3(BJ)": -0.55, "rev-vdW-DF2": -0.47, "RPBE": -0.26, "ωB97M-V on a cluster": -0.63}, "agreement": "The slab's 3 methods with dispersion agree on the sign, and span 0.20 eV, or 30% of r²SCAN+rVV10's value. RPBE, without dispersion, has the same sign as r²SCAN+rVV10.", "zero_point_term_to_add_eV": {"r²SCAN+rVV10": -0.16}}, {"quantity": "desorption energy of what leaves", "definition": "The energy of the products apart less that of the path's end. It includes the surface's relaxation afterwards, and no barrier to it was searched for.", "eV": {"r²SCAN+rVV10": 0.06, "CCSD(T) on a cluster": 0.06, "HSE06-D3(BJ)": 0.07, "rev-vdW-DF2": 0.07, "RPBE": -0.03, "ωB97M-V on a cluster": 0.06}, "agreement": "The slab's 3 methods with dispersion agree on the sign, and span 0.01 eV.", "zero_point_term_to_add_eV": {"r²SCAN+rVV10": -0.01}}], "rate_constants": {"about": "log₁₀ of rates in s⁻¹ over one saddle at one site, by harmonic transition-state theory. Each takes its method's energies, and r²SCAN+rVV10's quantum vibrations of the atoms that the zero-point terms cover, with those under 50 cm⁻¹ raised to that. The spread is that of the methods with dispersion. It isn't the whole error, since tunnelling, other paths, anharmonic motion and the other atoms' entropy are left out. None is given where a barrier is too low for the theory, or from a molecule that the method binds by under 3kT. They haven't been checked against measurements, and aren't rates of growth or etching.", "tables": [{"of": "From the gas over the saddle. It's for a free site and an ideal gas at 1 Torr, and holds while adsorbed molecules mostly desorb again. None is given where they would mostly fill the site.", "rates": [{"celsius": 25, "log10_per_second": {"r²SCAN+rVV10": 2.6, "CCSD(T) on a cluster": -2.1, "HSE06-D3(BJ)": 0.2, "rev-vdW-DF2": 3.5, "RPBE": -2.6, "ωB97M-V on a cluster": -2.5}, "spread_in_decades": 6.0}, {"celsius": 250, "log10_per_second": {"r²SCAN+rVV10": 3.1, "CCSD(T) on a cluster": 0.4, "HSE06-D3(BJ)": 1.8, "rev-vdW-DF2": 3.6, "RPBE": 0.2, "ωB97M-V on a cluster": 0.2}, "spread_in_decades": 3.4}, {"celsius": 600, "log10_per_second": {"r²SCAN+rVV10": 3.6, "CCSD(T) on a cluster": 2.0, "HSE06-D3(BJ)": 2.8, "rev-vdW-DF2": 3.9, "RPBE": 1.8, "ωB97M-V on a cluster": 1.9}, "spread_in_decades": 2.0}]}, {"of": "From the path's start over the saddle. The molecule can desorb instead, so this doesn't rank gases by how readily they react.", "rates": [{"celsius": 25, "log10_per_second": {"r²SCAN+rVV10": 8.5, "CCSD(T) on a cluster": 3.4, "HSE06-D3(BJ)": 5.4, "rev-vdW-DF2": 9.1, "RPBE": null, "ωB97M-V on a cluster": 3.0}, "spread_in_decades": 6.1}, {"celsius": 250, "log10_per_second": {"r²SCAN+rVV10": 10.2, "CCSD(T) on a cluster": 7.4, "HSE06-D3(BJ)": 8.5, "rev-vdW-DF2": 10.6, "RPBE": null, "ωB97M-V on a cluster": 7.1}, "spread_in_decades": 3.5}, {"celsius": 600, "log10_per_second": {"r²SCAN+rVV10": 11.2, "CCSD(T) on a cluster": 9.5, "HSE06-D3(BJ)": 10.2, "rev-vdW-DF2": 11.4, "RPBE": null, "ωB97M-V on a cluster": 9.4}, "spread_in_decades": 2.0}]}]}, "notes": ["A separate search over sites and conformers found no product of this equation alone that lies more than 0.05 eV below this path's."], "states": {"about": "All of these are r²SCAN+rVV10's, unless a key names another method. An atom's number is its place in the cell, and a bonded neighbour is any atom within about 1.3 times the sum of the covalent radii, which at a saddle can be a mere contact. Energies count from the surface before the step, with any arriving gas far away. An imaginary wavenumber is from DFT's curvature along a direction that the optimiser's model gave, so its size is roughly a lower limit. Stiff vibrations are the harmonic ones above 1300 cm⁻¹, of the atoms around the reacting bonds alone. An atom's moment is that within its Voronoi cell. A slab's gap and edges are those of the whole thin slab at its k-points, surface states and underside included, so they aren't the material's own. Those points omit Γ, so they can overstate even the slab's gap, and serve only to compare states. Where a molecule has no bound empty level, its LUMO is a state of its box. The dipole is the whole cell's, and is positive where its positive end is on top. Bader's charges are left out where their basins were doubtful, and on a slab with covalent bonds between like atoms, where their signs can mislead. Hirshfeld's are on another scale, and are usually several times smaller. ", "in_order": [{"state": "the surface before the step", "is": "a minimum", "stiff_vibrations_per_cm": [2159], "bonded_neighbours_Å": {"Si49": "Si48 2.34, Si41 2.34, Si52 2.40"}, "hirshfeld_charges_e": {"Si49": 0.01}, "moments_muB": {"cell": 1.0, "Si49": 0.67}, "gap_eV": {"r²SCAN+rVV10": 1.12, "HSE06-D3(BJ)": 1.47}, "band_edges_from_the_vacuum_eV": {"r²SCAN+rVV10": {"highest_filled": -5.1, "lowest_empty": -3.97}, "HSE06-D3(BJ)": {"highest_filled": -5.29, "lowest_empty": -3.82}}, "dipole_e_Å": 0.03}, {"state": "the arriving gas", "is": "a molecule of CH₃Cl", "lengths_Å": {"Cl84–C80": 1.78}, "stiff_vibrations_per_cm": [1367, 1470, 1471, 3061, 3165, 3166], "bonded_neighbours_Å": {"C80": "H81 1.09, H82 1.09, H83 1.09, Cl84 1.78", "Cl84": "C80 1.78"}, "hirshfeld_charges_e": {"C80": -0.07, "Cl84": -0.09}, "homo_lumo_gap_eV": {"r²SCAN+rVV10": 7.01, "HSE06-D3(BJ)": 7.53}}, {"state": "the path's start", "is": "a minimum", "energy_eV": -0.24, "lengths_Å": {"Si49–Cl84": 3.57, "Cl84–C80": 1.79}, "stiff_vibrations_per_cm": [1356, 1460, 1464, 2158, 3056, 3158, 3165], "bonded_neighbours_Å": {"Si49": "Si41 2.34, Si48 2.34, Si52 2.40", "C80": "H82 1.09, H81 1.09, H83 1.09, Cl84 1.79", "Cl84": "C80 1.79"}, "hirshfeld_charges_e": {"Si49": 0.01, "C80": -0.07, "Cl84": -0.03}, "moments_muB": {"cell": 1.0, "Si49": 0.64}, "gap_eV": {"r²SCAN+rVV10": 1.11, "HSE06-D3(BJ)": 1.45}, "dipole_e_Å": 0.28}, {"state": "the saddle", "is": "a saddle", "energy_eV": 0.05, "lengths_Å": {"Si49–Cl84": 2.44, "Cl84–C80": 2.02}, "angles_deg": {"C80–Cl84–Si49": 173}, "imaginary_wavenumber_per_cm": 339, "stiff_vibrations_per_cm": [1426, 1427, 2157, 3082, 3228, 3233], "bonded_neighbours_Å": {"Si49": "Si41 2.34, Si48 2.34, Si52 2.40, Cl84 2.44", "C80": "H82 1.08, H83 1.08, H81 1.08, Cl84 2.02", "Cl84": "C80 2.02, Si49 2.44"}, "hirshfeld_charges_e": {"Si49": 0.05, "C80": -0.08, "Cl84": -0.07}, "moments_muB": {"cell": 1.0, "Si49": 0.37, "C80": 0.3}, "gap_eV": {"r²SCAN+rVV10": 1.04, "HSE06-D3(BJ)": 1.31}, "dipole_e_Å": 0.24}, {"state": "the path's end", "is": "a minimum", "energy_eV": -0.67, "lengths_Å": {"Si49–Cl84": 2.08, "Cl84–C80": 3.33}, "stiff_vibrations_per_cm": [1390, 1391, 2162, 3094, 3277, 3280], "bonded_neighbours_Å": {"Si49": "Cl84 2.08, Si48 2.35, Si41 2.35, Si52 2.41", "C80": "H82 1.08, H81 1.08, H83 1.08", "Cl84": "Si49 2.08"}, "hirshfeld_charges_e": {"Si49": 0.1, "C80": -0.12, "Cl84": -0.1}, "moments_muB": {"cell": 1.0, "C80": 0.72}, "gap_eV": {"r²SCAN+rVV10": 1.67, "HSE06-D3(BJ)": 2.1}, "dipole_e_Å": -0.09}, {"state": "the surface after the step", "is": "a minimum", "lengths_Å": {"Si49–Cl84": 2.08}, "stiff_vibrations_per_cm": [2163], "bonded_neighbours_Å": {"Si49": "Cl84 2.08, Si41 2.35, Si48 2.35, Si52 2.41", "Cl84": "Si49 2.08"}, "hirshfeld_charges_e": {"Si49": 0.1, "Cl84": -0.12}, "gap_eV": {"r²SCAN+rVV10": 1.67, "HSE06-D3(BJ)": 2.1}, "band_edges_from_the_vacuum_eV": {"r²SCAN+rVV10": {"highest_filled": -5.46, "lowest_empty": -3.78}, "HSE06-D3(BJ)": {"highest_filled": -5.71, "lowest_empty": -3.61}}, "dipole_e_Å": -0.09}, {"state": "the leaving gas", "is": "a molecule of CH₃", "stiff_vibrations_per_cm": [1394, 1396, 3105, 3289, 3291], "bonded_neighbours_Å": {"C80": "H83 1.08, H82 1.08, H81 1.08"}, "hirshfeld_charges_e": {"C80": -0.12}, "moments_muB": {"molecule": 1.0, "C80": 0.74}, "homo_lumo_gap_eV": {"r²SCAN+rVV10": 3.83, "HSE06-D3(BJ)": 4.4}}]}, "structures": {"about": "Positions in Å of the reacting groups and the atoms that hold them, with the vacuum along +z. The minima and saddles are r²SCAN+rVV10's. The slab is periodic in its plane, so two bonded atoms may be printed a cell apart.", "the path's start": "Si41 4.16 6.72 13.73; Si48 1.43 4.00 13.72; Si49 3.25 4.90 14.89; Si52 4.94 3.21 14.93; C80 2.07 8.82 18.32; H81 1.69 8.29 19.19; H82 2.94 9.43 18.59; H83 1.30 9.44 17.88; Cl84 2.60 7.61 17.12", "the saddle": "Si41 4.15 6.73 13.71; Si48 1.43 4.00 13.71; Si49 3.22 4.93 14.88; Si52 4.92 3.23 14.94; C80 1.57 6.72 18.62; H81 2.03 6.20 19.45; H82 1.86 7.75 18.50; H83 0.51 6.54 18.50; Cl84 2.39 5.81 17.00", "the path's end": "Si41 4.16 6.73 13.71; Si48 1.42 3.99 13.70; Si49 3.23 4.92 14.89; Si52 4.93 3.22 14.94; C80 1.11 7.14 19.25; H81 1.69 6.50 19.89; H82 1.51 8.09 18.92; H83 0.13 6.82 18.91; Cl84 2.67 5.48 16.82"}, "run_times": ["search for the step's paths with the learned potential PET-MAD and D3(BJ) (84 atoms): 1,734 s on 16 vCPUs (AMD EPYC).", "starts for a second search with the learned potential PET-MAD and D3(BJ) (84 atoms): 292 s on 8 vCPUs (AMD EPYC).", "searches for saddles and their ends with a learned potential, and not DFT (84 atoms): 39 s on one shared H100.", "single points on a second search's paths with the learned potential PET-MAD and D3(BJ) (84 atoms): 52 s on 4 vCPUs (Intel Xeon).", "search for the lowest product with the learned potential PET-MAD and D3(BJ) (84 atoms): 154 s on 16 vCPUs (AMD EPYC).", "first guesses at the step's saddles with the learned potential PET-MAD and D3(BJ) (84 atoms): 280 s on 16 vCPUs (AMD EPYC).", "relaxations with a learned potential, and not DFT (80 atoms): 7 s on one shared H100.", "checks of the proposed structures with the learned potential PET-MAD and D3(BJ) (84 atoms): 40 s on 8 vCPUs (AMD EPYC).", "single points of a molecule or a capped cluster in HSE06-D3(BJ), ωB97M-V, r²SCAN+rVV10, in a triple-zeta basis, in PySCF, 7 runs (4 to 18 atoms): 18 to 275 s each on 8 vCPUs (AMD EPYC, Intel Xeon).", "CCSD(T) of a molecule or a capped cluster in a triple-zeta basis, with MP2 in a quadruple-zeta one, in PySCF, 4 runs (13 to 18 atoms): 189 to 1,146 s each on 16 vCPUs (AMD EPYC, Intel Xeon).", "CCSD(T) of a molecule or a capped cluster in a triple-zeta basis, with MP2 in a quadruple-zeta one, in PySCF, 3 runs (4 to 14 atoms): 11 to 103 s each on 8 vCPUs (AMD EPYC, Intel Xeon)."]}